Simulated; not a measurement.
{"defect": "C in place of Ga", "passivant": "H", "place": "1.3 Å into the GaN from interface 1, the Ga face, (0001), of GaN under Al₂O₃", "stack": "Al₂O₃ on GaN(0001)", "series": ["H beside C on the Ga site of GaN in a stack of Al₂O₃ on GaN(0001), by its depth at interface 1, the Ga face, (0001), of GaN under Al₂O₃"], "model": "The clean cell has 285 atoms and is 11.5 × 11.5 Å in the plane. It repeats 13 Å of GaN and 11 Å of amorphous Al₂O₃, with no vacuum. The cell is a periodic stack of 13 Å of GaN(0001), at its own r²SCAN lattice in the plane, and 11 Å of amorphous Al₂O₃, of about 3.2 g/cm³. The channel's two faces have 14 Ga–O, 12 N–Al, 3 N–H and 1 Ga–H bonds. The film has just enough oxygen to close every shell. The learned potentials NEP89 and PET-MAD melted the film and cooled it over about 110 ps, with restraints that kept the faces' chosen bonds, the layers and a small dipole, and hindered its crystallising. It was chosen from several such quenches for a clean gap and a weak field in the channel, in r²SCAN. r²SCAN made and undid 24 defects in it, to let it settle, and relaxed its atoms and its period. A real interface has many local structures, and this is only one model. The disorder of so small a cell leaves a built-in field of about 0.9 V/nm in the film, in HSE06, which shifts its levels with depth. The Al₂O₃ has partly ordered, following the crystal, with its O in five planes, so it is no true glass, though its band edges are taken as the glass's.", "method": "Plane-wave PAW DFT in our DFT code, with waves that fade out about a cutoff of 510 eV and end at 561, the one k-point (¼, ¼, ¼) and 0.01 eV of Gaussian smearing. The meta-GGA r²SCAN and the screened hybrid HSE06 each relaxed all the atoms, at a fixed lattice. The learned potential PET-MAD, which knows no charge, relaxed 52 starts of the bare defect and 90 with the passivant, and proposed their forms. Rough neutral single points, and then the relaxed states' orbitals, suggested which charges could be stable with the Fermi level between about -0.4 and 4.8 eV on HSE06's scale below. No charge past ±4 was tried, nor past ±2 in a cell that differs from the clean one only by an O atom or an added H. r²SCAN relaxed the likeliest forms, and any that were built by rule, with the charge +3, +2, +1, 0, −1, −2, −3 or −4 when bare and +4, +3, +2, +1, 0, −1, −2 or −3 with the passivant. In each charge that the bare defect or the passivated one held, it also relaxed any new form among the lowest two that another learned potential found from those forms and 32 or more distortions. For the bare and the passivated defect that search had two rounds, whose starts and forms are counted together, repeats included. The second had more and other distortions, and handed up to twice as many forms to r²SCAN. Since the first binding energies suggested that the two cells had settled differently, each was then also started from the other's stable states, with the passivant taken out or put in as ions. HSE06 relaxed the lowest of them, and further starts. Each charge's lowest state was then solved again with a free spin and a search for lower electronic states. A charge counts only if it stays at the defect, and its periodic images are removed by this study's own solution of Komsa and Pasquarello's model for layered dielectrics. The single points are only of the charges that HSE06 holds. So small a cell can't show a shallow level. A layer's band edges are calculated apart, in the same functional on a k-mesh, and lined up by the potential at its inner atoms. They are the bulk material's, and lack a thin layer's confinement, though a monolayer's are those of the lone sheet. A crystal's have r²SCAN's shift from spin–orbit coupling, which nothing else has, and a glass's lie in the tails of its bands. No energy has vibrations or temperature.", "known_errors": "Against 10 measured activation energies of H₂'s reaction with dangling bonds and of the H's loss, with zero-point terms, HSE06 was 0.35 eV off on average (16% of their size). That missed our marks, but beat predicting no change between like cases. The others' mean misses were: HISS 0.36 eV (17%), r²SCAN 0.39 eV (18%). At the Si and Ge of a channel, its barriers counted from H₂ in the gas were on average 0.33 eV too low (21%), and its energies to free an H atom 0.48 eV too high (18%). Some of the measured barriers count from H₂ dissolved in the oxide, which could move that first error by 0.1 eV (6%) either way. Those are all in Si, SiGe, SiC or SiO₂, and no other material's, passivant's or step's energy was checked. r²SCAN's anharmonic X–H stretches were on average 2.6% from 12 measured ones, some of them on free surfaces. That failed our check, as it did no better between like cases than predicting no change. Against 10 measured levels of dangling bonds at Si and SiC under SiO₂, HSE06 was 0.58 eV off on average (28% of the gap). That failed our check, as it did no better between like cases than predicting no change. On Si its +1/0 levels were on average 0.31 eV too low (28%), and its 0/−1 levels 0.13 eV too high (12%). On SiC those of a C adatom over a second-layer C, which may not be the measured centre, were 2.01 eV too high (62%). On the hollow site, which was tried afterwards, its +1/0 level was 0.43 eV too low (13%), and its 0/−1 level 0.92 eV too high (28%). Against 46 measured levels of main-group defects in bulk crystals, placed in the middle of such stacks' channels, HSE06 gave a value for 43, and was 0.13 eV off on average (7% of the gap). That missed our marks, but beat predicting no change between like cases. Against 24 measured levels of transition metals placed likewise, HSE06 was 0.18 eV off on average (13% of the gap). That passed our check. Against 9 measured levels in insulators, which are less surely assigned, HSE06 gave a value for 7, and was 0.54 eV off on average (8% of the insulator's calculated gap), mostly too low. That missed our marks, but beat predicting no change between like cases. Against 36 measured valence offsets at insulators, HSE06 was 0.73 eV off on average (36% of their size), mostly too low. That missed our marks, but beat predicting no change between like cases. HSE06's isotropic hyperfine couplings were a median of 22% from 9 measured ones. That missed our marks, but beat predicting no change between like cases. This stack's HSE06 barrier for holes from GaN into amorphous Al₂O₃, at its (0001) face, is 0.65 eV (60%) under the median of 5 laboratories' measurements, which span 1.4 eV. This stack's HSE06 barrier for holes from GaN into amorphous Al₂O₃, at its (000-1) face, is 0.56 eV (28%) under one laboratory's measurement. This stack's HSE06 barrier for electrons from GaN into amorphous Al₂O₃, at its (0001) face, is 0.40 eV (18%) under one laboratory's measurement. A 4×4 k-mesh moved r²SCAN's formation energies of seven defects by up to 0.03 eV (about 1%) in a stack on Si that is 12 Å wide, and a Si vacancy's by 0.18 eV (about 5%) in one of 11 Å. The search for forms had one round unless the method says two, and it can miss a lower one, above all in a glass. After one round, a harder search put some charge over 0.1 eV lower in r²SCAN in 18 of 70 random defects, by 0.55 eV on average (19% of those formation energies) and up to 1.3. After two, a third round did so in 8 of 50 others, by 0.47 eV on average (23% of those formation energies) and up to 1.0. A state with fewer than two unpaired electrons had our DFT code's light search for lower electronic states, and its standard one lowered none of 180 such states. In 139 defects, VASP's r²SCAN levels on the same structures differed by 0.02 eV on average (0.8% of the first layer's HSE06 gap). In 73 cases drawn at random, a wider search from another seed found a passivated form over 0.1 eV lower in r²SCAN for 21, by up to 3.44 eV (74% of its binding energy). In 69 cases, VASP's r²SCAN binding energy on the same structures differed by 0.03 eV on average (0.5%).", "notes": ["In HSE06's charge +2, +1 and −2 the passivant isn't bonded to C286, as it is in the rest. A level between the two sorts moves the passivant, which may have a barrier.", "The lone interstitial: In HSE06's charge +1 it brings the new bonds N14–Ga59 and N74–H286. In HSE06's charge −1 it brings the new bonds Ga46–H286, Ga48–H286 and Ga58–H286.", "At a level outside the gap of GaN, one of the two charges would in time give its carrier to those bands. It stays at the defect here, since this thin cell's gap is wider or its own atoms hold it.", "Bare: In HSE06 these atoms have left their sites in the clean stack, by up to 1.9 Å: in charge −2 and −3, C286. The energies and levels of such a charge include that rearrangement.", "With the passivant: In HSE06 these atoms have left their sites in the clean stack, by up to 1.9 Å: in charge −2, C286. The energies and levels of such a charge include that rearrangement.", "With the passivant: In charge +2 it lies 0.0 Å into the amorphous Al₂O₃ from interface 1, the Ga face, (0001), of GaN under Al₂O₃."], "conventions": "Edges, levels and orbitals count from each functional's own valence edge of GaN, where that layer comes nearest to the bare defect, though a lone interstitial inside that layer counts from the edge at its own place. A built-in field makes that edge vary with depth, which moves any energy that changes the charge. A binding energy is what it takes to remove the passivant, and a reaction energy is negative where passivation gives energy off. An energy at an edge or at mid-gap has the Fermi level there in GaN, and each defect in its lowest held charge. Atoms keep their numbers in the clean stack, added ones follow those, and z runs across the layers. Each near atom is at its periodic image nearest the defect, so a bond may cross the cell's edge. An IAO charge is an atom's charge in our DFT code's intrinsic atomic orbitals.", "band_edges_eV": {"HSE06": {"GaN": {"valence": 0.0, "conduction": 3.21}, "amorphous Al₂O₃": {"valence": -0.41, "conduction": 5.02}}, "HISS": {"GaN": {"valence": 0.0, "conduction": 4.06}, "amorphous Al₂O₃": {"valence": -0.65, "conduction": 5.85}}, "TASK": {"GaN": {"valence": 0.0, "conduction": 3.11}, "amorphous Al₂O₃": {"valence": -0.26, "conduction": 5.86}}, "r²SCAN": {"GaN": {"valence": 0.0, "conduction": 2.36}, "amorphous Al₂O₃": {"valence": -0.14, "conduction": 4.23}}, "G₀W₀ from HSE06, in the bulk crystal, on HSE06's scale, with no like correction to the defect's levels": {"known_error": "G₀W₀'s edges aren't shown to be better than the hybrids'. It has no vertex terms or vibrations, its gap of Si is 1.41 eV, or 26% over the 1.12 measured at room temperature, and a start from r²SCAN made seven crystals' gaps 6 to 15% narrower.", "GaN": {"valence": -0.8, "conduction": 3.11}}}, "binding_energy_eV": {"against a free H atom": {"with both in charge +1": {"HSE06": 2.54, "HISS": 2.63, "r²SCAN": 2.55}, "with both in charge 0": {"HSE06": 4.02, "HISS": 4.09, "r²SCAN": 3.97}, "with both in charge −1": {"HSE06": 3.7, "HISS": 4.22, "r²SCAN": 3.8}, "with both in charge −2": {"HSE06": 3.94, "HISS": 4.06, "r²SCAN": 4.08}, "at the valence edge": {"HSE06": 4.91, "HISS": 5.36, "r²SCAN": 4.3}, "at mid-gap": {"HSE06": 3.31, "HISS": 3.33, "r²SCAN": 3.12}, "at the conduction edge": {"HSE06": 4.02, "HISS": 3.36, "r²SCAN": 3.97}}, "against interstitial H, as found at one place 5.1 Å into the GaN": {"at the conduction edge, where HSE06 gives that the charge −1": {"HSE06": 3.49, "r²SCAN": 3.59}}}, "reaction_energy_at_mid-gap_eV": {"exchanging atoms with H₂ molecules": {"HSE06": -1.04, "HISS": -1.07, "r²SCAN": -0.78}}, "effect on the gap of GaN": {"bare, it has a deep level in the gap; with the passivant, it has a deep level in the gap": ["HSE06", "HISS", "TASK", "r²SCAN"]}, "lowest_held_charges_as_the_Fermi_level_rises_through_that_gap": {"bare": {"HSE06": ["+1", "0"], "HISS": ["+1", "0", "−3"], "TASK": ["+1", "0", "−3"], "r²SCAN": ["+1", "0"]}, "passivated": {"HSE06": ["+2", "0"], "HISS": ["+2", "0", "−2"], "TASK": ["+2", "0", "−2"], "r²SCAN": ["+2", "0"]}}, "charge_transition_levels_eV": {"bare": {"+1/0": {"HSE06": 2.67, "HISS": 3.0, "TASK": 2.34, "r²SCAN": 2.04}, "0/−1, which are never the lowest together in HSE06": {"HSE06": 3.54, "HISS": 4.2, "TASK": 3.28, "r²SCAN": 2.99}, "0/−3": {"HSE06": 3.33, "HISS": 3.65, "TASK": 2.88, "r²SCAN": 2.72}, "−1/−2, which are never the lowest together in HSE06": {"HSE06": 3.5, "HISS": 3.4, "TASK": 2.62, "r²SCAN": 2.95}, "−2/−3, which are never the lowest together in HSE06": {"HSE06": 2.95, "HISS": 3.36, "TASK": 2.75, "r²SCAN": 2.24}}, "passivated": {"+2/+1, which are never the lowest together in HSE06": {"HSE06": 2.37, "HISS": 2.72, "TASK": 2.06, "r²SCAN": 1.75}, "+2/0": {"HSE06": 1.78, "HISS": 2.13, "TASK": 1.36, "r²SCAN": 1.18}, "+1/0, which are never the lowest together in HSE06": {"HSE06": 1.18, "HISS": 1.54, "TASK": 0.66, "r²SCAN": 0.62}, "0/−1, which are never the lowest together in HSE06": {"HSE06": 3.87, "HISS": 4.08, "TASK": 3.29, "r²SCAN": 3.16}, "0/−2": {"HSE06": 3.56, "HISS": 3.82, "TASK": 3.04, "r²SCAN": 2.91}, "−1/−2, which are never the lowest together in HSE06": {"HSE06": 3.25, "HISS": 3.56, "TASK": 2.8, "r²SCAN": 2.67}}}, "agreement_of_the_functionals": {"spread_of_the_binding_energy_at_mid-gap": "0.21 eV, or 6% of HSE06's binding energy", "all_give_the_reaction_with_the_elements_one_sign": true}, "bare_at_mid-gap_in_HSE06": [{"charge": "+1", "net_spin_moment_mu_B": 0, "atoms": [{"atom": "C286", "bonds_angstrom": {"N134": 1.4, "N125": 1.407, "N124": 1.426}, "bond_angles_degrees": [118.6, 119.6, 120.5], "iao_charge": 0.5}], "new_bonds_angstrom": {"N124–C286": 1.43, "N125–C286": 1.41, "N134–C286": 1.4}, "largest_move_of_a_host_atom_angstrom": {"within 5 Å": 0.48, "beyond": 0.16}, "localised_orbitals": [{"eV": 3.21, "spin": "both", "filling": 0.0, "share_on_the_near_atoms": 0.76, "largest_shares": {"C286": 0.33, "N134": 0.06, "N125": 0.06, "N124": 0.05}}], "included_correction_for_periodic_images_eV": 0.1}], "passivated_in_HSE06": [{"charge": "+2", "net_spin_moment_mu_B": 0, "atoms": [{"atom": "C286", "bonds_angstrom": {"N134": 1.399, "N125": 1.407, "N124": 1.421}, "bond_angles_degrees": [118.8, 119.6, 120.6], "iao_charge": 0.48}, {"atom": "H287", "bonds_angstrom": {"O154": 0.966}, "iao_charge": 0.41}], "new_bonds_angstrom": {"N124–C286": 1.42, "N125–C286": 1.41, "N134–C286": 1.4, "O154–H287": 0.97, "O217–Al276": 2.04}, "largest_move_of_a_host_atom_angstrom": {"within 5 Å": 0.52, "beyond": 0.13}, "localised_orbitals": [{"eV": 3.01, "spin": "both", "filling": 0.0, "share_on_the_near_atoms": 0.7, "largest_shares": {"C286": 0.34, "N134": 0.06, "N125": 0.06, "N124": 0.06}}], "included_correction_for_periodic_images_eV": 0.37, "near_atoms_angstrom": {"C286": [0.0, -0.03, -0.81], "N125": [0.34, 1.33, -0.9], "N134": [-1.34, -0.43, -0.9], "N124": [1.03, -1.0, -0.86], "O154": [0.01, -0.49, 2.21], "H287": [0.82, 0.04, 2.13], "O151": [-0.58, 2.35, 1.63], "Ga136": [-0.91, 2.88, -0.13], "Ga138": [0.75, -2.99, -0.33], "O165": [-2.69, 0.59, 1.45], "Ga150": [-2.98, 0.81, -0.35], "Ga143": [2.17, 2.25, -0.23], "Al275": [-1.29, 0.91, 2.7], "Ga142": [3.06, -0.65, -0.35], "Ga110": [0.4, 1.75, -2.97], "Ga109": [1.27, -1.24, -2.99], "Ga119": [-1.76, -0.5, -2.97], "N94": [-0.03, 0.01, -3.61], "Al276": [0.49, -2.08, 2.91]}}, {"charge": "+1", "net_spin_moment_mu_B": 1, "atoms": [{"atom": "C286", "bonds_angstrom": {"N125": 1.479, "N134": 1.488, "N124": 1.496}, "bond_angles_degrees": [116.3, 116.5, 118.0], "iao_charge": 0.23}, {"atom": "H287", "bonds_angstrom": {"O154": 0.978}, "iao_charge": 0.37}], "new_bonds_angstrom": {"N124–C286": 1.5, "N125–C286": 1.48, "N134–C286": 1.49, "O154–H287": 0.98, "O217–Al276": 2.05}, "largest_move_of_a_host_atom_angstrom": {"within 5 Å": 0.53, "beyond": 0.13}, "hirshfeld_spins": {"C286": 0.48}, "hyperfine_couplings_MHz": [{"atom": "C286", "isotope": "C-13", "isotropic": 218.3, "principal_values": [152.8, 152.9, 349.2]}, {"atom": "O154", "isotope": "O-17", "isotropic": -25.8, "principal_values": [-37.9, -19.8, -19.7]}, {"atom": "H287", "isotope": "H-1", "isotropic": -8.4, "principal_values": [-30.4, -29.5, 34.9]}, {"atom": "N124", "isotope": "N-14", "isotropic": 9.5, "principal_values": [6.7, 6.9, 14.9]}], "localised_orbitals": [{"eV": 1.13, "spin": "up", "filling": 1.0, "share_on_the_near_atoms": 0.85, "largest_shares": {"C286": 0.33, "N134": 0.1, "N125": 0.09, "N124": 0.09}}, {"eV": 3.51, "spin": "down", "filling": 0.0, "share_on_the_near_atoms": 0.59, "largest_shares": {"C286": 0.22, "H287": 0.07, "Ga109": 0.04, "N124": 0.04}}], "included_correction_for_periodic_images_eV": 0.1}, {"charge": "0", "net_spin_moment_mu_B": 0, "atoms": [{"atom": "C286", "bonds_angstrom": {"H287": 1.085, "N125": 1.541, "N134": 1.556, "N124": 1.558}, "bond_angles_degrees": [104.3, 105.2, 106.3, 112.6, 112.8, 114.6], "iao_charge": 0.18}, {"atom": "H287", "bonds_angstrom": {"C286": 1.085}, "iao_charge": 0.21}], "new_bonds_angstrom": {"N124–C286": 1.56, "N125–C286": 1.54, "N134–C286": 1.56, "C286–H287": 1.08}, "largest_move_of_a_host_atom_angstrom": {"within 5 Å": 0.58, "beyond": 0.17}, "included_correction_for_periodic_images_eV": -0.01}, {"charge": "−1", "net_spin_moment_mu_B": 1, "atoms": [{"atom": "C286", "bonds_angstrom": {"H287": 1.076, "N125": 1.452, "N124": 1.461}, "bond_angles_degrees": [115.0, 116.8, 127.7], "iao_charge": -0.01}, {"atom": "H287", "bonds_angstrom": {"C286": 1.076}, "iao_charge": 0.2}, {"atom": "O197", "bonds_angstrom": {"Al178": 1.692, "Al230": 1.74}, "bond_angles_degrees": [153.6], "iao_charge": -0.92, "iao_charge_in_the_clean_stack": -0.89}, {"atom": "Al275", "bonds_angstrom": {"O154": 1.749, "O165": 1.86, "O151": 1.869, "O176": 1.893}, "bond_angles_degrees": [89.3, 98.5, 98.9, 107.6, 108.6, 144.9], "iao_charge": 1.32, "iao_charge_in_the_clean_stack": 1.28}], "new_bonds_angstrom": {"N124–C286": 1.46, "N125–C286": 1.45, "C286–H287": 1.08}, "broken_bonds_angstrom": {"O197–Al275": 2.39}, "largest_move_of_a_host_atom_angstrom": {"within 5 Å": 0.67, "beyond": 0.21}, "hirshfeld_spins": {"C286": 0.54}, "hyperfine_couplings_MHz": [{"atom": "C286", "isotope": "C-13", "isotropic": 108.7, "principal_values": [31.1, 32.0, 262.9]}, {"atom": "Ga143", "isotope": "Ga-69", "isotropic": 203.8, "principal_values": [193.1, 194.8, 223.6]}, {"atom": "Ga142", "isotope": "Ga-69", "isotropic": 153.9, "principal_values": [144.9, 147.1, 169.6]}, {"atom": "H287", "isotope": "H-1", "isotropic": -67.9, "principal_values": [-104.1, -66.6, -33.0]}], "localised_orbitals": [{"eV": 0.71, "spin": "up", "filling": 1.0, "share_on_the_near_atoms": 0.7, "largest_shares": {"N134": 0.55}}, {"eV": 0.84, "spin": "down", "filling": 1.0, "share_on_the_near_atoms": 0.71, "largest_shares": {"N134": 0.61}}, {"eV": 2.69, "spin": "up", "filling": 1.0, "share_on_the_near_atoms": 0.88, "largest_shares": {"C286": 0.42, "N125": 0.1, "N124": 0.09, "N134": 0.07}}], "included_correction_for_periodic_images_eV": 0.1}, {"charge": "−2", "net_spin_moment_mu_B": 0, "atoms": [{"atom": "C286", "bonds_angstrom": {"N124": 1.293, "Ga138": 1.922, "Ga109": 2.01}, "bond_angles_degrees": [107.7, 112.0, 137.8], "iao_charge": -0.25}, {"atom": "H287", "bonds_angstrom": {"N125": 1.022}, "iao_charge": 0.32}, {"atom": "Ga109", "bonds_angstrom": {"N94": 1.944, "N97": 1.967, "N93": 1.994, "C286": 2.01}, "bond_angles_degrees": [99.9, 107.7, 109.2, 109.3, 112.1, 117.8], "iao_charge": 0.73, "iao_charge_in_the_clean_stack": 0.85}, {"atom": "N124", "bonds_angstrom": {"C286": 1.293, "Ga142": 1.888, "Al276": 1.967}, "bond_angles_degrees": [101.8, 120.1, 124.5], "iao_charge": -0.52, "iao_charge_in_the_clean_stack": -0.86}, {"atom": "Ga138", "bonds_angstrom": {"O153": 1.841, "N133": 1.89, "C286": 1.922, "N123": 1.942}, "bond_angles_degrees": [101.8, 104.3, 104.5, 107.1, 112.1, 124.8], "iao_charge": 0.82, "iao_charge_in_the_clean_stack": 0.92}, {"atom": "O234", "bonds_angstrom": {"Al209": 1.736, "Al189": 1.815, "Al196": 1.819}, "bond_angles_degrees": [99.4, 118.9, 131.5], "iao_charge": -0.9, "iao_charge_in_the_clean_stack": -0.86}, {"atom": "Al276", "bonds_angstrom": {"O154": 1.669, "O153": 1.789, "O206": 1.837, "N124": 1.967}, "bond_angles_degrees": [94.2, 95.0, 98.6, 118.5, 120.6, 128.8], "iao_charge": 1.31, "iao_charge_in_the_clean_stack": 1.38}, {"atom": "O267", "bonds_angstrom": {"Al262": 1.833, "Al189": 1.853, "Al211": 1.876}, "bond_angles_degrees": [87.4, 101.1, 146.6], "iao_charge": -0.89, "iao_charge_in_the_clean_stack": -0.86}], "new_bonds_angstrom": {"Ga109–C286": 2.01, "N124–Al276": 1.97, "N124–C286": 1.29, "N125–H287": 1.02, "Ga138–C286": 1.92}, "broken_bonds_angstrom": {"Ga109–N124": 3.09, "N124–Ga138": 2.62, "O234–Al276": 2.89, "O267–Al275": 2.54}, "largest_move_of_a_host_atom_angstrom": {"within 5 Å": 1.19, "beyond": 0.29}, "localised_orbitals": [{"eV": 0.86, "spin": "both", "filling": 1.0, "share_on_the_near_atoms": 0.69, "largest_shares": {"N134": 0.6}}, {"eV": 1.81, "spin": "both", "filling": 1.0, "share_on_the_near_atoms": 0.88, "largest_shares": {"C286": 0.28, "N124": 0.25, "Ga138": 0.09, "Ga109": 0.08}}, {"eV": 4.77, "spin": "both", "filling": 0.0, "share_on_the_near_atoms": 0.82, "largest_shares": {"C286": 0.38, "N124": 0.22}}], "included_correction_for_periodic_images_eV": 0.31}], "hydrogen's_vibrations_in_r²SCAN": {"charge": "+2", "stretches_with_only_that_bond's_atoms_moving_per_cm": [{"bond": "O154–H287", "length_angstrom": 0.971, "with_H": {"harmonic": 3681, "anharmonic_fundamental": 3506}, "with_D": {"harmonic": 2680, "anharmonic_fundamental": 2586}}], "harmonic_modes_of_its_H_with_all_other_atoms_held_per_cm": [512, 1045, 3576], "their_zero_point_energy_eV": {"H": 0.318, "D": 0.225}}, "higher_forms_with_the_passivant": {"charge +2": {"r²SCAN": [{"eV_higher": 0.23, "net_spin_moment_mu_B": 0, "new_bonds_angstrom": {"N124–C286": 1.43, "N125–C286": 1.41, "N134–C286": 1.41, "O154–H287": 0.97, "O217–Al276": 2.03}}, {"eV_higher": 0.66, "net_spin_moment_mu_B": 0, "new_bonds_angstrom": {"N124–C286": 1.44, "N125–C286": 1.41, "N134–C286": 1.4, "O155–Al213": 2.2, "O157–H287": 0.98, "Al214–O238": 1.99}}, {"eV_higher": 0.82, "net_spin_moment_mu_B": 0, "new_bonds_angstrom": {"N124–C286": 1.25, "N125–H287": 1.01, "N134–C286": 1.22}, "broken_bonds_angstrom": {"N134–Ga150": 2.7}}, {"eV_higher": 0.86, "net_spin_moment_mu_B": 0, "new_bonds_angstrom": {"N125–C286": 1.26, "N134–C286": 1.23, "O154–H287": 0.97, "O217–Al276": 2.06}, "broken_bonds_angstrom": {"N134–Ga149": 2.81}}, {"eV_higher": 0.93, "net_spin_moment_mu_B": 0, "new_bonds_angstrom": {"N124–C286": 1.42, "N125–C286": 1.4, "N134–C286": 1.43, "O165–H287": 0.97}}, {"eV_higher": 1.49, "net_spin_moment_mu_B": 0, "new_bonds_angstrom": {"N124–C286": 1.44, "N125–C286": 1.41, "N134–C286": 1.4, "O153–H287": 0.97, "O217–Al276": 2.0}}]}, "charge +1": {"r²SCAN": [{"eV_higher": 0.65, "net_spin_moment_mu_B": 1, "new_bonds_angstrom": {"N124–C286": 1.34, "N125–H287": 1.04, "N134–C286": 1.33}}, {"eV_higher": 0.89, "net_spin_moment_mu_B": 1, "new_bonds_angstrom": {"N124–C286": 1.38, "N125–C286": 1.36, "C286–H287": 1.1}}, {"eV_higher": 0.96, "net_spin_moment_mu_B": 1, "new_bonds_angstrom": {"N125–C286": 1.38, "N134–C286": 1.37, "C286–H287": 1.1}}, {"eV_higher": 1.59, "net_spin_moment_mu_B": 1, "new_bonds_angstrom": {"N124–C286": 1.5, "N125–C286": 1.48, "N134–C286": 1.49, "O153–H287": 0.97, "O217–Al276": 2.0}}]}, "charge 0": {"r²SCAN": [{"eV_higher": 1.23, "net_spin_moment_mu_B": 0, "new_bonds_angstrom": {"N124–H287": 1.03, "N134–C286": 1.17, "Ga149–C286": 1.97}, "broken_bonds_angstrom": {"N134–Ga149": 3.0, "O267–Al275": 2.44}}, {"eV_higher": 2.79, "net_spin_moment_mu_B": 0, "new_bonds_angstrom": {"Ga119–Ga150": 2.55, "N124–C286": 1.49, "N125–C286": 1.5, "N134–C286": 1.28, "O165–H287": 0.97}, "broken_bonds_angstrom": {"Ga119–N134": 2.83, "O165–Al275": 2.38}}]}, "charge −1": {"r²SCAN": [{"eV_higher": 0.18, "net_spin_moment_mu_B": 1, "new_bonds_angstrom": {"N125–C286": 1.47, "N134–C286": 1.47, "C286–H287": 1.07}, "broken_bonds_angstrom": {"O267–Al275": 2.4}}, {"eV_higher": 0.37, "net_spin_moment_mu_B": 1, "new_bonds_angstrom": {"Ga119–C286": 1.99, "N125–H287": 1.03, "N134–C286": 1.22, "Ga150–C286": 2.0}, "broken_bonds_angstrom": {"Ga119–N134": 2.9, "N134–Ga150": 2.76, "O267–Al275": 2.45}}, {"eV_higher": 0.47, "net_spin_moment_mu_B": 1, "new_bonds_angstrom": {"Ga109–C286": 2.03, "N124–C286": 1.23, "N125–H287": 1.02, "Ga138–C286": 1.98}, "broken_bonds_angstrom": {"Ga109–N124": 3.03, "N124–Ga138": 2.66, "O267–Al275": 2.47}}]}, "charge −2": {"r²SCAN": [{"eV_higher": 0.09, "net_spin_moment_mu_B": 0, "new_bonds_angstrom": {"Ga109–C286": 2.0, "N124–Al276": 1.96, "N124–C286": 1.29, "N134–H287": 1.03, "Ga138–C286": 1.92}, "broken_bonds_angstrom": {"Ga109–N124": 3.08, "N124–Ga138": 2.6, "O234–Al276": 2.87, "O267–Al275": 2.56}}, {"eV_higher": 0.52, "net_spin_moment_mu_B": 0, "new_bonds_angstrom": {"Ga109–C286": 2.03, "N124–Al276": 1.94, "N124–C286": 1.28, "N125–H287": 1.03, "Ga142–C286": 1.92}, "broken_bonds_angstrom": {"Ga109–N124": 3.04, "N124–Ga142": 2.68, "O234–Al276": 2.53, "O267–Al275": 2.54}}, {"eV_higher": 0.65, "net_spin_moment_mu_B": 0, "new_bonds_angstrom": {"N124–C286": 1.59, "N125–C286": 1.58, "Ga142–C286": 2.17, "C286–H287": 1.07}, "broken_bonds_angstrom": {"O197–Al275": 2.64, "O267–Al275": 2.43}}, {"eV_higher": 1.11, "net_spin_moment_mu_B": 0, "new_bonds_angstrom": {"Ga109–C286": 2.01, "N124–Al276": 1.91, "N124–C286": 1.3, "Ga138–C286": 1.93, "O154–H287": 1.01}, "broken_bonds_angstrom": {"Ga109–N124": 3.1, "N124–Ga138": 2.66, "O234–Al276": 2.93, "O267–Al275": 2.66}}, {"eV_higher": 2.69, "net_spin_moment_mu_B": 0, "new_bonds_angstrom": {"Ga109–C286": 2.01, "N124–Al276": 1.92, "N124–C286": 1.29, "Ga138–C286": 1.9, "O153–H287": 0.97}, "broken_bonds_angstrom": {"Ga109–N124": 3.09, "N124–Ga138": 2.66, "O197–Al275": 2.45, "O234–Al276": 2.99, "O267–Al275": 2.55}}]}}, "charges_tried_and_not_held_with_the_passivant": {"HSE06": {"−3": "an electron lay in the stack's own empty states, wholly or in part"}, "r²SCAN": {"+4": "a hole lay in the stack's own filled states, wholly or in part", "−3": "an electron lay in the stack's own empty states, wholly or in part"}}, "run_times": ["r²SCAN relaxation in our DFT code, 30 runs (285 to 286 atoms): 75 to 786 s each on 16 vCPUs (AMD EPYC, AMD EPYC 9755, AMD EPYC 9R45, Intel Xeon, Intel Xeon 6975P-C).", "search of the defect's forms with the learned potential PET-MAD, 6 runs (285 to 286 atoms): 301 to 681 s each on 16 vCPUs (AMD EPYC, Intel Xeon).", "r²SCAN single point with a search for lower states in our DFT code, 4 runs (285 to 286 atoms): 141 to 457 s each on 16 vCPUs (AMD EPYC, AMD EPYC 9755, Intel Xeon).", "r²SCAN rough single points on the proposed forms in our DFT code, 20 runs (285 to 286 atoms): 92 to 341 s each on 16 vCPUs (AMD EPYC, AMD EPYC 9755, Intel Xeon, Intel Xeon 6975P-C, Intel Xeon Platinum 8259CL, Intel Xeon Platinum 8488C).", "r²SCAN relaxation in our DFT code, 88 runs (285 to 286 atoms): 11 to 47 s each on one H100.", "relaxations with a learned potential, and not DFT, 23 runs (285 to 286 atoms): 8 to 24 s each on one shared H100.", "r²SCAN single point with a search for lower states in our DFT code, 10 runs (285 to 286 atoms): 13 to 23 s each on one H100.", "HSE06 relaxation in our DFT code, 4 runs (285 to 286 atoms): 310 to 690 s each on 16 vCPUs (AMD EPYC, Intel Xeon).", "HSE06 single point with a search for lower states in our DFT code, 4 runs (285 to 286 atoms): 611 to 1,440 s each on 32 vCPUs (AMD EPYC, Intel Xeon).", "HSE06 relaxation in our DFT code, 13 runs (285 to 286 atoms): 16 to 49 s each on one H100.", "HSE06 single point with a search for lower states in our DFT code, 10 runs (285 to 286 atoms): 41 to 48 s each on one H100.", "HISS single point with a search for lower states in our DFT code, 10 runs (285 to 286 atoms): 54 to 66 s each on one H100.", "HISS single point with a search for lower states in our DFT code (285 atoms): 607 s on 32 vCPUs (AMD EPYC).", "TASK single point with a search for lower states in our DFT code, 10 runs (285 to 286 atoms): 13 to 21 s each on one H100.", "TASK single point with a search for lower states in our DFT code (285 atoms): 132 s on 16 vCPUs (AMD EPYC).", "r²SCAN displacements of hydrogen in our DFT code (286 atoms): 840 s on 16 vCPUs (AMD EPYC 9755).", "HSE06 relaxation in our DFT code (286 atoms): 382 s on 32 vCPUs (AMD EPYC)."]}